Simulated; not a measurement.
{"formula": "BiTeI", "space_group": "P3m1", "property": "one free layer's structure and bands, and the energy to peel it off the crystal", "method": {"name": "r²SCAN+rVV10, with HSE06 for the gap that is marked so", "program": "dft", "known_error": "In our tests its exfoliation energies lay within the wide scatter of measurements for three crystals and 35% under the one measurement for a fourth, the gaps of 11 monolayers were on average a fifth narrower than tunnelling spectra give on a substrate (which itself narrows them), and the ionisation energies of three dichalcogenides were within 0.15 eV of the usual values on a substrate, so that with the narrow gaps their affinities came out 0.4 to 0.6 eV too large, while wide-gap BN's ionisation energy was 1.5 eV too small. Those tests were all without HSE06."}, "notes": ["A layer's two faces differ, and the crystal's layers all point one way, so the free layer's energy includes that of the field across it, which the crystal lacks.", "The layer is polar, so its ionisation energies and affinities are for its lower face and then its upper one, by the heights in its structure.", "The layer's other figures leave out spin–orbit coupling.", "The shortest contact between the crystal's layers is Te–I.", "The layer was relaxed with about 14 Å of vacuum between its images, keeping its symmetry, and wasn't tested for distortions or unstable vibrations. Its cell is converged to about 0.3% by its stress, with any steps made between relaxations in fixed cells.", "The space group and the ground state are the bulk crystal's, as are the sizes of the errors in the later notes, though their warnings about the method hold for the layer too.", "The remaining notes are on the crystal's structure and ground state.", "The ground state's two gaps alone don't show whether spin–orbit coupling has inverted the bands.", "Without spin–orbit coupling, the gap in r²SCAN+rVV10 of a compound of Pb, Bi or Po can be far wider than the real one, as it is in PbTe and Bi₂Te₃.", "With spin–orbit coupling a gap in r²SCAN+rVV10 is usually too narrow, unless the bands are inverted, so it needn't be nearer the real one than the gap without."], "caution": "Some of these results are doubtful; see the notes after them.", "structure": {"free_layer": {"layer_group_in_its_standard_setting": "p3m1", "cell": {"a": 4.357, "b": 4.357, "gamma": 120.0}, "columns": ["element", "x", "y", "height_Å"], "atoms": [["Bi", 0.0, 0.0, 0.183], ["Te", 0.6667, 0.3333, 1.89], ["I", 0.3333, 0.6667, -1.89]], "relaxed_in": "r²SCAN+rVV10"}, "bulk_crystal": {"cell": {"a": 4.357, "c": 7.012}, "sites": [["Bi", "1a", 0, 0, 0], ["Te", "1b", "1/3", "2/3", 0.2426], ["I", "1c", "2/3", "1/3", 0.7005]], "relaxed_in": "r²SCAN+rVV10", "starting_structure": "a calculated one from the Materials Project"}}, "values": {"exfoliation_energy_meV_per_Å2": 15.4, "exfoliation_energy_meV_per_atom": 84, "layer_band_gap_eV": 1.87, "layer_gap_is_direct": false, "layer_least_direct_gap_eV": 2.21, "layer_valence_top_at": "a point 0.3 of the way from Γ to K", "layer_conduction_bottom_at": "Γ", "layer_band_gap_hse06_eV": 2.12, "layer_band_gap_with_spin_orbit_eV": 0.82, "layer_ionisation_energy_eV": [6.19, 5.81], "layer_electron_affinity_eV": [4.33, 3.95], "layer_step_in_vacuum_level_eV": 0.38, "layer_magnetic_order": "none", "layer_thickness_between_outermost_nuclei_Å": 3.78, "layer_strain_when_freed_percent": 0.0, "layer_spacing_in_the_crystal_Å": 7.01, "shortest_contact_between_layers_Å": 4.08}, "ground_state": {"method": "r²SCAN+rVV10", "program": "dft", "energy_above_hull_meV_per_atom": 0, "magnetic_order": "none"}, "notes_on_the_results": {"notes": ["Where the edges lie is less sure than the gap, since other valleys may come close.", "In HSE06, by the DFT code, at the same positions and without spin–orbit coupling or a dipole correction, the layer's gap is 2.12 eV, indirect by 0.39 eV. The crystal's gap in HSE06 is 1.70 eV.", "In the DFT code's r²SCAN+rVV10, with no dipole correction, the layer's gap is 0.82 eV with spin–orbit coupling and 1.86 eV without."]}, "run_times": {"this_property": ["r²SCAN+rVV10 single point, 8 runs (3 atoms): from 5 s (36 k-points, cell with vacuum) to 11 s (144 k-points) on 4 vCPUs (AMD EPYC), summing to 55 s.", "r²SCAN+rVV10 relaxation in a fixed cell, 2 runs (3 atoms, 36 k-points, cell with vacuum, 5 steps): 8 to 9 s each on 4 vCPUs (AMD EPYC).", "r²SCAN+rVV10 single point with band energies, 6 runs (3 atoms, 36 k-points, cell with vacuum): from 7 s (bands at 31 k-points) to 15 s (bands at 37 k-points) on 4 vCPUs (AMD EPYC), summing to 64 s.", "HSE06 single point with band energies, 2 runs (3 atoms): 19 s (144 k-points, bands at 1 k-point) and 21 s (36 k-points, bands at 3 k-points, cell with vacuum) on 16 vCPUs.", "r²SCAN+rVV10+SOC single point with band energies (3 atoms, 36 k-points, bands at 12 k-points, cell with vacuum): 19 s on 4 vCPUs (AMD EPYC).", "r²SCAN+rVV10+SOC single point with band energies (3 atoms, 36 k-points, with a search for the band edges over many further k-points, cell with vacuum): 9 s on 16 vCPUs (AMD EPYC).", "Together these used 23 vCPU-minutes."]}}